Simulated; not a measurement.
{"formula": "BaTi4(PO4)6", "space_group": "R-3", "property": "surface energy and band edges", "of": {"face": "(1 0 -1 4)", "termination": "Ti2O4, with O at 0.18 Å beneath it as cut"}, "method": {"name": "r²SCAN on a slab, with HSE06 for the band edges that are marked so", "program": "dft", "known_error": "In our tests on ten faces, ionisation energies were on average 0.4 eV off in HSE06 and 0.8 in r²SCAN, and up to 1.1 and 1.7 too low (MgO), and seven faces' affinities 0.3 and 0.4 eV off on average, and up to 0.9 and 1.2; the surface energy is untested."}, "notes": ["The band edges are the crystal's own, and leave out the face's states in the gap.", "The cut breaks 7.8 Ti–O (1.90 to 2.01 Å) and 3.9 Ba–O (2.70 to 3.31 Å) bonds per nm², for the two new faces together.", "The slab is bare and stoichiometric. A learned potential (PET-OMat) chose its cut and starting positions, from which r²SCAN relaxed it, with its middle held. A reconstruction may have been missed.", "The remaining notes are on the crystal's structure and ground state.", "In a wide-gap oxide of Ti, V, Nb, Ta, Mo or W, the gap in r²SCAN is typically 0 to 15% below the measured edge of absorption, by our tests."], "caution": "Some of these results are doubtful; see the notes after them.", "values": {"surface_energy_J_per_m2": 0.93, "ionisation_energy_eV": 7.9, "electron_affinity_eV": 4.55, "ionisation_energy_hse06_eV": 8.74, "electron_affinity_hse06_eV": 4.09, "gap_at_face_eV": 2.57, "filled_surface_states_above_valence_top_eV": 0.68, "empty_surface_states_below_conduction_bottom_eV": 0.11, "tensile_surface_stress_averaged_over_directions_N_per_m": 0.7, "outer_atoms_move_out_from_slab_middle_A": {"O": 0.15, "Ti": {"least": -0.46, "greatest": -0.25}}}, "structure": {"cell": {"a": 8.296, "c": 23.272}, "sites": [["Ba", "3a", 0, 0, 0], ["Ti", "6c", 0, 0, 0.151], ["Ti", "6c", 0, 0, 0.3521], ["P", "18f", 0.0002, 0.283, 0.7488], ["O", "18f", 0.0091, 0.1893, 0.0954], ["O", "18f", 0.0324, 0.8304, 0.1961], ["O", "18f", 0.0668, 0.2156, 0.3971], ["O", "18f", 0.0797, 0.2203, 0.6997]], "relaxed_in": "r²SCAN", "starting_structure": "a calculated one from the Materials Cloud three-dimensional crystals database, as copied in the data set Massive Atomic Diversity", "slab": {"atoms": 175, "thickness_A": 22.6, "surface_cell": {"a": 8.3, "b": 12.33, "gamma": 90.0}}}, "ground_state": {"method": "r²SCAN", "program": "dft", "energy_above_hull_meV_per_atom": 0, "magnetic_order": "none"}, "notes_on_the_results": {"notes": ["The surface stress isn't converged with thickness: a thinner slab gives 0.9 N/m."]}, "run_times": {"this_property": ["The learned potential PET-OMat, first guess at the structure, which DFT may not use (35 atoms): 9 s on 4 vCPUs (Intel Xeon).", "The learned potential PET-OMat, screening and relaxations of candidate slabs, 5 runs: from 3.3 min (at most 128 atoms, 1 face) to 23 min (at most 200 atoms, 6 faces) on 16 vCPUs, summing to 57 min.", "r²SCAN relaxation in a fixed cell, 6 runs (4 k-points, cell with vacuum): from 26 s (70 atoms, 8 steps) to 2.0 min (175 atoms, 8 steps) on 16 vCPUs (AMD EPYC), summing to 6.1 min.", "r²SCAN single point, 12 runs: from 10 s (70 atoms, 4 k-points, cell with vacuum) to 6.5 min (105 atoms, 42 k-points, cell with vacuum) on 16 vCPUs (AMD EPYC), summing to 14 min.", "r²SCAN single point, 4 runs (35 atoms, 36 k-points): 29 to 40 s each on 4 vCPUs (AMD EPYC), summing to 2.3 min.", "r²SCAN single point with band energies, 3 runs (cell with vacuum): from 36 s (105 atoms, 9 k-points, bands at 8 k-points) to 3.5 min (175 atoms, 6 k-points, bands at 17 k-points) on 16 vCPUs (AMD EPYC), summing to 5.2 min.", "r²SCAN single point with band energies (35 atoms, 16 k-points, bands at 1 k-point): 10 s on 4 vCPUs (AMD EPYC).", "HSE06 single point with band energies (35 atoms, 16 k-points, bands at 3 k-points): 38 s on 16 vCPUs (AMD EPYC).", "HSE06 single point, 3 runs (cell with vacuum): from 43 s (70 atoms, 4 k-points) to 1.8 min (105 atoms, 2 k-points) on 16 vCPUs (AMD EPYC), summing to 3.9 min.", "Together these used 23 vCPU-hours.", "These runs were for 4 cuts of its faces together."]}}